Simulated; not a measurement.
{"formula": "Tl2TeS3", "space_group": "Pnma", "property": "refractive index and optical absorption", "method": {"name": "r²SCAN+rVV10 by independent particles, moved to HSE06's gap, without excitons, local fields, phonons or spin–orbit coupling", "program": "dft", "known_error": "In our tests on 54 crystals with direct gaps over 1.2 eV, it missed the refractive index measured below the gap by 3% on average, while Abbe numbers were about a quarter too high, and absorption near the edge was often only half the measured."}, "notes": ["Local fields, which are strong in a molecule or a molecular ion, would lower the index most along its bonds, and can halve the birefringence. If p, d or f levels of Tl and Te form a band edge, spin–orbit coupling mixes them, which can shrink the spread between polarisations.", "The onsets share the error of HSE06's gap. In our tests on 150 semiconductors to which it gave 1 to 4 eV, HSE06 missed the measured gap by 0.3 eV on average, and was up to about 1 eV too narrow in ionic ones.", "Coordinates of k are in the reciprocal axes of the conventional cell.", "The remaining notes are on the crystal's structure and ground state.", "The gap in r²SCAN+rVV10 is typically 20 to 30% too narrow, by our tests.", "With spin–orbit coupling a gap in r²SCAN+rVV10 is usually too narrow, so it needn't be nearer the real one than the gap without."], "caution": "Some of these results are doubtful; see the notes after them.", "structure": {"cell": {"a": 8.087, "b": 13.494, "c": 5.981}, "sites": [["Tl", "8d", 0.1771, 0.079, 0.1879], ["Te", "4c", 0.3886, 0.25, 0.7433], ["S", "4c", 0.4241, 0.25, 0.3477], ["S", "8d", 0.0566, 0.1096, 0.6684]], "relaxed_in": "r²SCAN+rVV10", "starting_structure": "a calculated one from the Materials Project"}, "values": {"refractive_index_at_long_wavelengths": 3.04, "electronic_permittivity": 9.25, "refractive_index_at_589_nm": 3.73, "refractive_index_at_589_nm_by_polarisation": {"along a": 3.53, "along b": 4.0, "along c": 3.64}, "birefringence_at_long_wavelengths": 0.292, "birefringence_at_589_nm": 0.466, "abbe_number": null, "onset_of_direct_absorption_at_1_per_μm_eV": 1.96, "onset_above_band_gap_eV": 0.26, "onset_of_direct_absorption_at_10_per_μm_eV": 2.34, "direct_absorption_at_589_nm_per_μm": 2.8, "efficiency_of_an_ideal_solar_cell_0.5_μm_thick_by_direct_absorption_percent": 19.9}, "ground_state": {"method": "r²SCAN+rVV10", "program": "dft", "energy_above_hull_meV_per_atom": 0, "magnetic_order": "none"}, "notes_on_the_results": {"notes": ["Every transition is moved up by 0.31 eV, which makes the least direct gap 1.91 eV, as in HSE06. The band gap in HSE06 is 1.71 eV, and without phonons nothing is absorbed between the two.", "The transition across r²SCAN+rVV10's least direct gap, at a point near k = (0, 0, 0.19), is allowed: its Kane energy 2|p|²/m is 1.02 eV, as a mean over polarisations (3.1 along a, 0.00 along b and 0.00 along c).", "Some polarisation reaches 1 per μm at 1.91 eV, and at 2.13 eV all of them do, a spread of 0.21 eV. By axis, it is first reached at 1.91 eV along a, 2.08 eV along b and 2.13 eV along c.", "Up to 9 eV, the mean ε₂, smoothed by 0.1 eV, has peaks of 17 at 3.5 eV and 10 at 6.0 eV.", "Light of 589 nm lies above the direct gap, so the index there is the real part of a complex one, which we haven't tested and which can change fast with the wavelength. The mean index rises by 0.4307 from 656 to 486 nm, for an Abbe number of 6.3, which doesn't count, since the crystal absorbs at or near those wavelengths.", "Sunlight (AM1.5G) offers 22.3 mA/cm² above the band gap of 1.71 eV, of which a film 500 nm thick on a mirror, with no reflection at its front, absorbs 15.5 by direct transitions. With only the radiative loss of a perfect absorber with that gap, a film's efficiency would be 19.9%.", "Spin–orbit coupling, which is left out, narrows the least direct gap by 0.21 eV, and may move the onsets by as much. The absorption at 589 nm could then be much stronger."]}, "run_times": {"this_property": ["HSE06 single point with band energies (24 atoms, 16 k-points, bands at 5 k-points): 28 s on 32 vCPUs (AMD EPYC).", "r²SCAN+rVV10 single point with independent-particle optics (24 atoms, 36 k-points, 18-point k-mesh for the optics, 237 bands, k·p interpolation between the k-points): 37 s on 16 vCPUs (AMD EPYC).", "r²SCAN+rVV10 single point with independent-particle optics (24 atoms, 36 k-points, 1 k-point for the optics, 43 empty bands): 17 s on 16 vCPUs (AMD EPYC).", "Together these used 29 vCPU-minutes."]}}